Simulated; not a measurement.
{"formula": "La3NiSn", "space_group": "P6_3/mmc", "property": "optical response and colour of a metal", "method": {"name": "r²SCAN", "program": "dft", "known_error": "In our tests on 21 metals, its reflectance near 633 nm missed the measured one by 4 percentage points in the median, but by 19 to 28 in copper, TiN and AuAl₂, and in an earlier test by 38 in VN."}, "notes": ["The spectrum is that of independent particles, without local fields or spin–orbit coupling. The free electrons' damping isn't calculated, but taken as 0.1 eV. The transitions between bands are smeared by 0.1 eV, and their lifetimes, which would smooth peaks and dips, are left out.", "A reflectance is a flat surface's at normal incidence, and the colour is that of its mirror reflection in daylight. They and ε are means over polarisations. The film is free-standing and has that mean ε, and the sunlight is AM1.5G. The sphere is far smaller than the wavelength, and a value for a range is a mean over photon energy. The dip is the lowest clear local minimum from 390 to 750 nm, and its place is only rough.", "r²SCAN misplaces the f levels of La, so the transitions from or to them are unreliable.", "The lowest plasmon is taken as the first energy at which ε₁ rises through zero with an ε₂ under 2, or under 5 if that zero is sharp. The strongest peak of energy loss can lie far higher. Over 8 eV ε₁ often grazes zero, so the plasmon can be many eV wide, and another zero could have counted. Its energy hasn't been tested against measurement."], "values": {"unscreened_plasma_energy_of_free_electrons_eV": 2.84, "least_unscreened_plasma_energy_over_polarisations_eV": 2.22, "polarisation_of_plasmon_and_onset": "along c", "lowest_plasmon_eV": 11.31, "interband_onset_eV": null, "reflectance_percent": {"450 nm": 47, "550 nm": 56, "633 nm": 58, "650 nm": 57}, "permittivity_at_633_nm": {"ε1": -2.6, "ε2": 23}, "dip_in_reflectance": {"wavelength_nm": 470, "reflectance_percent": 46}, "interband_ε2": {"0.5 eV": 64, "0.75 eV": 49, "1 eV": 25, "1.25 eV": 22, "1.5 eV": 26, "2 eV": 22, "3 eV": 16, "5 eV": 6.4}, "plasmonic_quality_−ε1/ε2_at_633_nm": 0.12, "colour_CIELAB": {"L*": 79, "a*": 1, "b*": 7, "C*": 7}, "sunlight_absorbed_by_an_opaque_piece_percent": 43, "daylight_through_a_10_nm_film_percent": 25, "width_of_hyperbolic_range_eV": 0.0, "absorption_of_a_small_sphere_in_water_um2_per_um3": {"400 to 700 nm": 16, "700 to 1350 nm": 5.5}, "mean_interband_ε2_from_800_to_2500_nm": 36}, "structure": {"cell": {"a": 7.556, "c": 5.786}, "sites": [["La", "6h", 0.8175, 0.635, 0.25], ["Ni", "2a", 0, 0, 0], ["Sn", "2c", "1/3", "2/3", 0.25]], "relaxed_in": "r²SCAN", "starting_structure": "a calculated one from the Alexandria database"}, "ground_state": {"method": "r²SCAN", "program": "dft", "energy_above_hull_meV_per_atom": 79, "magnetic_order": "none"}, "notes_on_the_results": {"notes": ["The free electrons' plasma energy is 2.84 eV (2.2 across c and 3.8 along c). The plasmon is given for light polarised along c, where the crystal conducts best. That polarisation's ε₁ first rises through zero at 2.78 eV, but with an ε₂ of 12 that is too damped to count as a plasmon. The lowest zero that is sharp, or has little loss, is the plasmon at 11.31 eV.", "Up to 8 eV, the mean ε₂ of the transitions between bands has a local peak of 12 at 4.1 eV. For light polarised along c, the ε₂ of the transitions between bands is already over 1 at 0.3 eV, the lowest energy that is looked at, so no onset is given. A clear window, in which it stays under 1 just above the plasmon, is looked for only where the plasmon lies under 5 eV.", "At 633 nm, depending on the polarisation, it reflects 59% across c and 55% along c, a contrast of 4 points.", "Between 0.5 and 5 eV, a small sphere of it in water absorbs with its most prominent peak at 3.72 eV, where its cross-section for each volume is 41 μm² per μm³ and ε is −1.6 + 9.0i for the polarisation that absorbs most. By 5 eV that cross-section has risen further, to 82. The sphere's plasmon needs ε₁ near −3.5 and a small ε₂.", "From 1.12 eV to 1.83 eV, ε₁ is negative for one polarisation and positive for another, and that is the widest of several such stretches. But to count as hyperbolic it has to be larger in size than ε₂ in both, and no such range is 0.05 eV wide. Within that stretch it comes nearest at 1.60 eV, where ε is 5.6 + 26i across c and −6.7 + 23i along c."]}, "run_times": {"this_property": ["r²SCAN single point with independent-particle optics (10 atoms, 288 k-points, 226 bands, k·p interpolation between the k-points): 3.3 min on 4 vCPUs (AMD EPYC)."]}}